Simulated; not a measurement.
{"material": "SnSSe (S–Sn–Se from the bottom) on SnSSe (Se–Sn–S from the bottom), parallel", "series": ["One layer on SnSSe (Se–Sn–S from the bottom), parallel, on a common lattice: the upper layer changes", "SnSSe (S–Sn–Se from the bottom) on one layer, parallel, on a common lattice: the lower layer changes", "Bilayers of one compound, octahedral (T), with a centre of inversion: the compound changes"], "method": "Plane-wave PAW DFT in VASP, with static nuclei and a dipole correction, for a free-standing stack. It's relaxed in r²SCAN+rVV10 at 380 eV and 12×12 k-points, and again in each of rev-vdW-DF2, optB86b-vdW and LDA, on that method's own lattice. The lattice is the lone layer's. HSE06-D3(BJ) gives single points on the r²SCAN+rVV10 structures, at 350 eV and 9×9 k-points. Levels are generalised Kohn–Sham ones, on the mesh and the lines of symmetry, or for HSE06 on its mesh and at the main method's edges and valleys. Spin–orbit coupling is left out unless it's named, and starts with spin were tried in r²SCAN+rVV10. Each layer's type of structure is assumed, and it may never have been made in that form. The whole upper layer is shifted along the cell's long diagonal, and at each shift only its mean place in the plane is held. Each stacking keeps its symmetry, which in the hollows is threefold. Barriers and stresses are read from a Fourier series through those energies and slopes. Real bilayers switch by moving their walls, so the barrier gives no coercive field. The FFT grids are set by hand, so that compared runs share them, and VASP warns wherever one is under its accurate size.", "definitions": "In the eclipsed stacking the facing anions lie over each other, and the hollow ones are a third and two thirds of the cell's long diagonal from it. A stacking's letters are its planes' sites from the bottom, with capitals for the anions and a space between layers. Two layers are parallel if the sites run the same way from the first plane of each to its second. The binding energy is against the layers alone on the same lattice, per area of one interface, and a spacing is between the facing planes of atoms.", "known_errors": ["Against measurements, r²SCAN+rVV10's mean absolute error, as a share of their mean, is 16% for the steps of BN's and four dichalcogenides' parallel stacks of 2 to 6 layers (chiefly Wang et al., arXiv:2108.07659, and Cao et al., arXiv:2407.20303; 14 values, mostly too low; 18% in changes between like cases, with 13 of 16 the right way; mark met); 2.8% for a BN bilayer's steps up to 1.7 GPa (arXiv:2609.30491; 5 values, mostly too high; 13% in changes between like cases, with 10 of 10 the right way; mark met); 6% for the splittings at K between the layers of WSe₂ (2 values; 36% in changes between like cases, with 1 of 1 the right way; mark met); 7% for bilayers' shear modes (10 values, mostly too low; 29% in changes between like cases, with 4 of 4 the right way; mark met); 6% for their breathing modes (7 values, mostly too low; 48% in changes between like cases, with 5 of 5 the right way; mark met); 51% for a shear wall's width in WS₂ (Weston et al., arXiv:1911.12664, who don't define it; 1 value, too high; mark missed); 0.3% for hexagonal layers' lattice constants, against their bulk crystals' (11 values, mostly too high; 2.2% in changes between like cases, with 53 of 53 the right way; mark met); 1.6% for the distances between layers' middles, against their bulk crystals' (13 values, mostly too high; 3.4% in changes between like cases, with 67 of 67 the right way; mark met). The marks are our own, and were set beforehand.", "Barriers and binding energies weren't checked against measurements. In an early sample of these bilayers, the bridge's energy differs from the RPA's by 6% (40 cases, and 30% at worst) in r²SCAN+rVV10, and by 77% (40 cases, mostly above, and 124% at worst) in HSE06-D3(BJ). Neither the RPA nor HSE06-D3(BJ) has its own spacings, on which that energy depends steeply.", "The LDA has no long-range dispersion. Its binding energies in an early sample of bilayers differ from r²SCAN+rVV10's by 34% (144 cases, mostly below, and 50% at worst).", "In an early sample, Quantum ESPRESSO differs from VASP by 7% (47 cases, mostly below, and at worst −9.9 against +1.9 mV) in the step, and 11% (56 cases, mostly below, and 18% at worst) in the bridge's energy. Each such percentage is the sum of the differences' sizes over the sum of the values'. A later case can differ by more than the sample's worst.", "A Janus layer's own step differs between the codes through Quantum ESPRESSO's potentials, which were made for PBE. In one MoSSe layer its step is 11% under VASP's with PseudoDojo's and 5% over with SG15's, while harder potentials move VASP's by under 2%.", "Band edges and gaps weren't checked against measurements. These methods' gaps, HSE06's included, are usually under a free layer's quasiparticle gap."], "layers_from_the_bottom": [{"layer": "SnSSe (Se–Sn–S from the bottom)", "structure": "octahedral (T)", "r²SCAN+rVV10": {"own_lattice_constant_A": 3.736, "strain_percent": 0.0, "size_of_its_own_step_V": 0.301}}, {"layer": "SnSSe (S–Sn–Se from the bottom)", "structure": "octahedral (T)", "r²SCAN+rVV10": {"own_lattice_constant_A": 3.736, "strain_percent": 0.0, "size_of_its_own_step_V": 0.301}}], "symmetry": "The pair has a centre of inversion at every shift, so no stacking has a dipole, and it isn't a sliding ferroelectric.", "lattice_constant_A": {"r²SCAN+rVV10": 3.736, "rev-vdW-DF2": 3.758, "optB86b-vdW": 3.751, "LDA": 3.696}, "binding_energy_in_the_lower_hollow_meV_per_A2": {"r²SCAN+rVV10": 15.78, "LDA": 12.36}, "stackings": {"first hollow": {"sites": "AcB CbA", "spacing_A": {"r²SCAN+rVV10": 3.089, "rev-vdW-DF2": 2.997, "optB86b-vdW": 3.01, "LDA": 2.868}, "upward_force_left_on_the_upper_layer_eV_per_A_per_cell": {"HSE06-D3(BJ)": -0.081}, "shear_mode_of_rigid_layers_per_cm": {"r²SCAN+rVV10": 15.2, "rev-vdW-DF2": 14.8, "optB86b-vdW": 14.8, "LDA": 15.5}, "breathing_mode_of_rigid_layers_per_cm": {"r²SCAN+rVV10": 28.5, "rev-vdW-DF2": 28.9, "optB86b-vdW": 28.7, "LDA": 29.5}, "gap_eV": {"r²SCAN+rVV10": 1.104, "rev-vdW-DF2": 0.645, "rev-vdW-DF2 with spin–orbit coupling": 0.514, "optB86b-vdW": 0.666, "LDA": 0.592, "HSE06": 1.527}, "valence_and_conduction_edges_against_the_vacuum_above_eV": {"r²SCAN+rVV10": [-6.374, -5.269], "rev-vdW-DF2": [-6.182, -5.537], "rev-vdW-DF2 with spin–orbit coupling": [-6.038, -5.524], "optB86b-vdW": [-6.13, -5.464], "LDA": [-6.147, -5.555], "HSE06": [-6.59, -5.062]}, "their_places": {"r²SCAN+rVV10": ["0.08 of the way from Γ to M, with 50% and 50% on the layers from the bottom", "M, with 50% and 50% on the layers from the bottom"], "rev-vdW-DF2 with spin–orbit coupling": ["Γ, with 50% and 50% on the layers from the bottom", "M, with 50% and 50% on the layers from the bottom"], "HSE06": ["0.08 of the way from Γ to M, with 50% and 50% on the layers from the bottom", "M, with 50% and 50% on the layers from the bottom"]}}, "second hollow": {"sites": "AcB AcB", "energy_over_the_first_hollow_meV_per_cell": {"r²SCAN+rVV10": -13.11, "optB86b-vdW": -25.62, "LDA": -37.56, "HSE06-D3(BJ)": -22.43}, "spacing_A": {"r²SCAN+rVV10": 2.977, "rev-vdW-DF2": 2.798, "optB86b-vdW": 2.823, "LDA": 2.617}, "upward_force_left_on_the_upper_layer_eV_per_A_per_cell": {"HSE06-D3(BJ)": -0.086}, "shear_mode_of_rigid_layers_per_cm": {"r²SCAN+rVV10": 18.8, "rev-vdW-DF2": 21.7, "optB86b-vdW": 21.1, "LDA": 24.9}, "breathing_mode_of_rigid_layers_per_cm": {"r²SCAN+rVV10": 28.2, "rev-vdW-DF2": 28.7, "optB86b-vdW": 28.4, "LDA": 30.5}, "gap_eV": {"r²SCAN+rVV10": 1.242, "rev-vdW-DF2": 0.789, "rev-vdW-DF2 with spin–orbit coupling": 0.657, "optB86b-vdW": 0.801, "LDA": 0.786, "HSE06": 1.658}, "valence_and_conduction_edges_against_the_vacuum_above_eV": {"r²SCAN+rVV10": [-6.368, -5.126], "rev-vdW-DF2": [-6.174, -5.385], "rev-vdW-DF2 with spin–orbit coupling": [-6.031, -5.374], "optB86b-vdW": [-6.123, -5.322], "LDA": [-6.136, -5.35], "HSE06": [-6.584, -4.927]}, "their_places": {"r²SCAN+rVV10": ["0.08 of the way from Γ to M, with 50% and 50% on the layers from the bottom", "M, with 50% and 50% on the layers from the bottom"], "rev-vdW-DF2 with spin–orbit coupling": ["Γ, with 50% and 50% on the layers from the bottom", "M, with 50% and 50% on the layers from the bottom"], "HSE06": ["0.08 of the way from Γ to M, with 50% and 50% on the layers from the bottom", "M, with 50% and 50% on the layers from the bottom"]}}, "bridge": {"sites": "midway between the hollows", "energy_over_the_first_hollow_meV_per_cell": {"r²SCAN+rVV10": 10.92, "LDA": 3.67, "HSE06-D3(BJ)": 15.67}, "spacing_A": {"r²SCAN+rVV10": 3.173, "LDA": 2.903}, "upward_force_left_on_the_upper_layer_eV_per_A_per_cell": {"HSE06-D3(BJ)": -0.079}}, "eclipsed": {"sites": "AcB BaC", "energy_over_the_first_hollow_meV_per_cell": {"r²SCAN+rVV10": 70.67, "optB86b-vdW": 72.6, "LDA": 60.42, "HSE06-D3(BJ)": 107.6}, "spacing_A": {"r²SCAN+rVV10": 3.781, "rev-vdW-DF2": 3.663, "optB86b-vdW": 3.661, "LDA": 3.613}, "upward_force_left_on_the_upper_layer_eV_per_A_per_cell": {"HSE06-D3(BJ)": -0.064}}}, "sliding_between_the_hollows": {"methods_agree_on_the_lower_hollow": "yes", "barrier_from_the_lower_hollow_meV_per_cell": {"r²SCAN+rVV10": 24.62, "LDA": 44.96}, "barrier_from_the_lower_hollow_meV_per_A2": {"r²SCAN+rVV10": 2.036, "LDA": 3.8}, "barrier_from_the_higher_hollow_meV_per_cell": {"r²SCAN+rVV10": 11.51, "LDA": 7.4}, "largest_shear_stress_out_of_the_lower_hollow_MPa": {"r²SCAN+rVV10": 433.0, "optB86b-vdW": 555.0, "LDA": 732.0}}, "r²SCAN+rVV10_along_the_long_diagonal": {"shift_from_the_eclipsed_stacking_A": [0.0, 1.079, 2.157, 2.696, 3.236, 3.775, 4.314, 5.393], "energy_meV_per_cell": [70.67, 45.02, 0.0, 7.76, 10.92, -0.78, -13.11, 43.0], "spacing_A": [3.781, 3.491, 3.089, 3.155, 3.173, 3.07, 2.977, 3.465]}, "r²SCAN+rVV10_structure_in_the_second_hollow": {"cell_A": [[3.2357, -1.8681, 0.0], [3.2357, 1.8681, 0.0], [0.0, 0.0, 24.0]], "fractional_positions": {"Se": "0.6667 0.6667 0.3110; 0.0000 0.0000 0.6890", "Sn": "0.3333 0.3333 0.3777; 0.3333 0.3333 0.6223", "S": "0.0000 0.0000 0.4380; 0.6667 0.6667 0.5620"}}, "run_times": ["r²SCAN+rVV10 relaxation in VASP, 6 runs (3 to 6 atoms): 120 to 430 s each on 8 vCPUs (AMD EPYC, Intel Xeon).", "r²SCAN+rVV10 relaxation in VASP, 6 runs (6 atoms): 277 to 515 s each on 16 vCPUs (AMD EPYC).", "r²SCAN+rVV10 single point and bands in VASP, 2 runs (6 atoms): 144 to 148 s each on 16 vCPUs (AMD EPYC).", "r²SCAN+rVV10 single points in VASP, 2 runs (6 atoms): 592 to 611 s each on 8 vCPUs (Intel Xeon).", "rev-vdW-DF2 relaxation in VASP, 10 runs (3 to 6 atoms): 70 to 404 s each on 8 vCPUs (AMD EPYC, Intel Xeon).", "rev-vdW-DF2 single point and bands in VASP, 2 runs (6 atoms): 62 to 86 s each on 8 vCPUs (AMD EPYC, Intel Xeon).", "rev-vdW-DF2 single point and bands with spin–orbit coupling in VASP, 2 runs (6 atoms): 193 to 196 s each on 16 vCPUs (AMD EPYC).", "rev-vdW-DF2 single points in VASP, 2 runs (6 atoms): 186 to 282 s each on 8 vCPUs (AMD EPYC).", "optB86b-vdW relaxation in VASP, 10 runs (3 to 6 atoms): 31 to 308 s each on 8 vCPUs (AMD EPYC, Intel Xeon).", "optB86b-vdW single point and bands in VASP, 2 runs (6 atoms): 81 to 91 s each on 8 vCPUs (AMD EPYC).", "optB86b-vdW single points in VASP, 2 runs (6 atoms): 231 to 298 s each on 8 vCPUs (AMD EPYC).", "LDA relaxation in VASP, 10 runs (3 to 6 atoms): 21 to 284 s each on 8 vCPUs (AMD EPYC, Intel Xeon).", "LDA single point and bands in VASP, 2 runs (6 atoms): 66 to 109 s each on 8 vCPUs (AMD EPYC, Intel Xeon).", "LDA single points in VASP, 2 runs (6 atoms): 149 to 169 s each on 8 vCPUs (AMD EPYC, Intel Xeon).", "HSE06-D3(BJ) single point in VASP, 4 runs (6 atoms): 668 to 1,444 s each on 32 vCPUs (AMD EPYC).", "r²SCAN+rVV10 single points with spin in VASP, 2 runs (6 atoms): 300 to 560 s each on 8 vCPUs (AMD EPYC).", "r²SCAN+rVV10 single points of the layers, together and alone, in VASP, 2 runs (6 atoms): 307 to 364 s each on 8 vCPUs (AMD EPYC)."]}